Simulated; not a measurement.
{"series": "A film of polar (Pca2₁) ZrO₂ (001), 8 cation planes thick, at the polar bulk's lattice, between W(110) electrodes", "what_changes": "the amount of O at the top face", "about": "These values are gathered from the members' own records, and the series may have further members that aren't given here. A pair of members is compared in the methods that have both. The methods disagree on it if two put it in opposite orders, each by more than any stated margin, and it's otherwise too close to tell if one is within that margin. Signs are counted likewise. A percentage is null where the mean size is within the margin. Agreement between methods doesn't show that they're right.", "quantities": [{"quantity": "the electron barrier at the top electrode, with the polarisation pointing towards it, with HSE06's band edges, in eV", "methods_and_checks": ["Each is a shorted, periodic stack at 0 K, relaxed in r²SCAN+rVV10 in VASP from one domain, with interfaces that the learned potential PET-MAD proposed. The other methods are single points on that structure. The electrodes are strained onto the film, by amounts and in cells that can differ between members. An alloy is one ordered arrangement. A stack with an electrode of pure Fe, Co or Ni has collinear spin, and any other has no spin, even if it's magnetic. A barrier is the distance from the Fermi level to the film's band edge, extrapolated to its outermost cations along the straight line of the electrostatic potential at its middle's atoms, whose slope is the field. In a polar (001) fluorite that line is fitted with a tail from each face, which falls to 31% a plane, so its field is the one that the middle would have without the faces' distortions. The values with HSE06's edges are r²SCAN+rVV10's, moved by HSE06's shift of the edge in the film's bulk, so for one bulk their changes are r²SCAN+rVV10's own. These ideal interfaces miss our marks against measured ones, which are rough, oxidised and full of defects. Our 52 barriers with HSE06's edges are a mean of 0.6 eV (28%) off, counting three that we couldn't calculate as wholly wrong, and their changes between electrodes 0.47 eV (94%), with 71% of signs right. In GaN the Fermi level always came out too near the valence band, by up to 1.2 eV. In our own tests, HSE06 in the whole stack differed from its edges alone by a mean of 0.15 eV, and by up to 0.7 (25%). An electrode twice as thick moved two stacks' barriers by up to 0.07 eV (3%), and Quantum ESPRESSO matched VASP's PBEsol barriers to a mean of 0.01 eV (under 1%). Faces of nearly the same energy can have very different barriers, and the search can miss a lower one. Between HfO₂, Hf₀.₅Zr₀.₅O₂ and ZrO₂ on one electrode, beyond the usual shift between those films, 30% of the barriers differed by over 0.25 eV (14% of their mean), and the worst by 2.5 eV, which can reverse the change on switching. So such a difference may come from the face that was found, and not from the film or electrode."], "members": [{"member": "1 O removed for each outermost cation", "note": "The film is reconstructed at the face that the polarisation points towards, which can move a barrier by several tenths of an eV.", "HSE06's edges on r²SCAN+rVV10's line-up": 0.9}, {"member": "1/2 O removed for each outermost cation", "note": "The film is reconstructed at the face that the polarisation points towards, which can move a barrier by several tenths of an eV. It has doubts on the k-mesh.", "HSE06's edges on r²SCAN+rVV10's line-up": 1.75}, {"member": "no change", "HSE06's edges on r²SCAN+rVV10's line-up": 2.34}, {"member": "1/2 O added for each outermost cation", "note": "The film is reconstructed at the face that the polarisation points towards, which can move a barrier by several tenths of an eV.", "HSE06's edges on r²SCAN+rVV10's line-up": 1.67}, {"member": "1 O added for each outermost cation", "note": "It has doubts on the k-mesh.", "HSE06's edges on r²SCAN+rVV10's line-up": 1.7}]}, {"quantity": "the electron barrier at the top electrode, with the polarisation pointing towards it, in eV", "methods_and_checks": ["Each is a shorted, periodic stack at 0 K, relaxed in r²SCAN+rVV10 in VASP from one domain, with interfaces that the learned potential PET-MAD proposed. The other methods are single points on that structure. The electrodes are strained onto the film, by amounts and in cells that can differ between members. An alloy is one ordered arrangement. A stack with an electrode of pure Fe, Co or Ni has collinear spin, and any other has no spin, even if it's magnetic. A barrier is the distance from the Fermi level to the film's band edge, extrapolated to its outermost cations along the straight line of the electrostatic potential at its middle's atoms, whose slope is the field. In a polar (001) fluorite that line is fitted with a tail from each face, which falls to 31% a plane, so its field is the one that the middle would have without the faces' distortions. These ideal interfaces miss our marks against measured ones, which are rough, oxidised and full of defects. Our 52 barriers with HSE06's edges are a mean of 0.6 eV (28%) off, counting three that we couldn't calculate as wholly wrong, and their changes between electrodes 0.47 eV (94%), with 71% of signs right. In GaN the Fermi level always came out too near the valence band, by up to 1.2 eV. In our own tests, HSE06 in the whole stack differed from its edges alone by a mean of 0.15 eV, and by up to 0.7 (25%). An electrode twice as thick moved two stacks' barriers by up to 0.07 eV (3%), and Quantum ESPRESSO matched VASP's PBEsol barriers to a mean of 0.01 eV (under 1%). Faces of nearly the same energy can have very different barriers, and the search can miss a lower one. Between HfO₂, Hf₀.₅Zr₀.₅O₂ and ZrO₂ on one electrode, beyond the usual shift between those films, 30% of the barriers differed by over 0.25 eV (14% of their mean), and the worst by 2.5 eV, which can reverse the change on switching. So such a difference may come from the face that was found, and not from the film or electrode."], "members": [{"member": "1 O removed for each outermost cation", "note": "The film is reconstructed at the face that the polarisation points towards, which can move a barrier by several tenths of an eV.", "r²SCAN+rVV10": 0.49, "PBEsol": 0.4, "LDA": 0.36, "RPBE": 0.42, "TASK": 0.59}, {"member": "1/2 O removed for each outermost cation", "note": "The film is reconstructed at the face that the polarisation points towards, which can move a barrier by several tenths of an eV. It has doubts on the k-mesh.", "r²SCAN+rVV10": 1.34, "PBEsol": 1.11, "LDA": 1.06, "RPBE": 1.17, "TASK": 1.61}, {"member": "no change", "r²SCAN+rVV10": 1.93, "PBEsol": 1.64, "LDA": 1.59, "RPBE": 1.71, "TASK": 2.26}, {"member": "1/2 O added for each outermost cation", "note": "The film is reconstructed at the face that the polarisation points towards, which can move a barrier by several tenths of an eV.", "r²SCAN+rVV10": 1.26, "PBEsol": 1.04, "RPBE": 1.09, "TASK": 1.55}, {"member": "1 O added for each outermost cation", "note": "It has doubts on the k-mesh.", "r²SCAN+rVV10": 1.29, "PBEsol": 1.09, "LDA": 1.05, "RPBE": 1.13, "TASK": 1.6}]}, {"quantity": "the electron barrier at the top electrode, with the polarisation pointing away from it, with HSE06's band edges, in eV", "methods_and_checks": ["Each is a shorted, periodic stack at 0 K, relaxed in r²SCAN+rVV10 in VASP from one domain, with interfaces that the learned potential PET-MAD proposed. The other methods are single points on that structure. The electrodes are strained onto the film, by amounts and in cells that can differ between members. An alloy is one ordered arrangement. A stack with an electrode of pure Fe, Co or Ni has collinear spin, and any other has no spin, even if it's magnetic. A barrier is the distance from the Fermi level to the film's band edge, extrapolated to its outermost cations along the straight line of the electrostatic potential at its middle's atoms, whose slope is the field. In a polar (001) fluorite that line is fitted with a tail from each face, which falls to 31% a plane, so its field is the one that the middle would have without the faces' distortions. The values with HSE06's edges are r²SCAN+rVV10's, moved by HSE06's shift of the edge in the film's bulk, so for one bulk their changes are r²SCAN+rVV10's own. These ideal interfaces miss our marks against measured ones, which are rough, oxidised and full of defects. Our 52 barriers with HSE06's edges are a mean of 0.6 eV (28%) off, counting three that we couldn't calculate as wholly wrong, and their changes between electrodes 0.47 eV (94%), with 71% of signs right. In GaN the Fermi level always came out too near the valence band, by up to 1.2 eV. In our own tests, HSE06 in the whole stack differed from its edges alone by a mean of 0.15 eV, and by up to 0.7 (25%). An electrode twice as thick moved two stacks' barriers by up to 0.07 eV (3%), and Quantum ESPRESSO matched VASP's PBEsol barriers to a mean of 0.01 eV (under 1%). Faces of nearly the same energy can have very different barriers, and the search can miss a lower one. Between HfO₂, Hf₀.₅Zr₀.₅O₂ and ZrO₂ on one electrode, beyond the usual shift between those films, 30% of the barriers differed by over 0.25 eV (14% of their mean), and the worst by 2.5 eV, which can reverse the change on switching. So such a difference may come from the face that was found, and not from the film or electrode."], "members": [{"member": "1 O removed for each outermost cation", "note": "The film is reconstructed at the face that the polarisation points towards, which can move a barrier by several tenths of an eV.", "HSE06's edges on r²SCAN+rVV10's line-up": 1.7}, {"member": "1/2 O removed for each outermost cation", "note": "The film is reconstructed at the face that the polarisation points towards, which can move a barrier by several tenths of an eV. It has doubts on the k-mesh.", "HSE06's edges on r²SCAN+rVV10's line-up": 1.79}, {"member": "no change", "HSE06's edges on r²SCAN+rVV10's line-up": 1.99}, {"member": "1/2 O added for each outermost cation", "note": "The film is reconstructed at the face that the polarisation points towards, which can move a barrier by several tenths of an eV.", "HSE06's edges on r²SCAN+rVV10's line-up": 1.93}, {"member": "1 O added for each outermost cation", "note": "It has doubts on the k-mesh.", "HSE06's edges on r²SCAN+rVV10's line-up": 2.34}]}, {"quantity": "the electron barrier at the top electrode, with the polarisation pointing away from it, in eV", "methods_and_checks": ["Each is a shorted, periodic stack at 0 K, relaxed in r²SCAN+rVV10 in VASP from one domain, with interfaces that the learned potential PET-MAD proposed. The other methods are single points on that structure. The electrodes are strained onto the film, by amounts and in cells that can differ between members. An alloy is one ordered arrangement. A stack with an electrode of pure Fe, Co or Ni has collinear spin, and any other has no spin, even if it's magnetic. A barrier is the distance from the Fermi level to the film's band edge, extrapolated to its outermost cations along the straight line of the electrostatic potential at its middle's atoms, whose slope is the field. In a polar (001) fluorite that line is fitted with a tail from each face, which falls to 31% a plane, so its field is the one that the middle would have without the faces' distortions. These ideal interfaces miss our marks against measured ones, which are rough, oxidised and full of defects. Our 52 barriers with HSE06's edges are a mean of 0.6 eV (28%) off, counting three that we couldn't calculate as wholly wrong, and their changes between electrodes 0.47 eV (94%), with 71% of signs right. In GaN the Fermi level always came out too near the valence band, by up to 1.2 eV. In our own tests, HSE06 in the whole stack differed from its edges alone by a mean of 0.15 eV, and by up to 0.7 (25%). An electrode twice as thick moved two stacks' barriers by up to 0.07 eV (3%), and Quantum ESPRESSO matched VASP's PBEsol barriers to a mean of 0.01 eV (under 1%). Faces of nearly the same energy can have very different barriers, and the search can miss a lower one. Between HfO₂, Hf₀.₅Zr₀.₅O₂ and ZrO₂ on one electrode, beyond the usual shift between those films, 30% of the barriers differed by over 0.25 eV (14% of their mean), and the worst by 2.5 eV, which can reverse the change on switching. So such a difference may come from the face that was found, and not from the film or electrode."], "members": [{"member": "1 O removed for each outermost cation", "note": "The film is reconstructed at the face that the polarisation points towards, which can move a barrier by several tenths of an eV.", "r²SCAN+rVV10": 1.29, "PBEsol": 1.05, "RPBE": 1.11, "TASK": 1.57}, {"member": "1/2 O removed for each outermost cation", "note": "The film is reconstructed at the face that the polarisation points towards, which can move a barrier by several tenths of an eV. It has doubts on the k-mesh.", "r²SCAN+rVV10": 1.38, "PBEsol": 1.14, "LDA": 1.09, "RPBE": 1.2, "TASK": 1.66}, {"member": "no change", "r²SCAN+rVV10": 1.58, "PBEsol": 1.32, "LDA": 1.28, "RPBE": 1.37, "TASK": 1.89}, {"member": "1/2 O added for each outermost cation", "note": "The film is reconstructed at the face that the polarisation points towards, which can move a barrier by several tenths of an eV.", "r²SCAN+rVV10": 1.52, "PBEsol": 1.25, "LDA": 1.21, "RPBE": 1.3, "TASK": 1.83}, {"member": "1 O added for each outermost cation", "note": "It has doubts on the k-mesh.", "r²SCAN+rVV10": 1.93, "PBEsol": 1.6, "LDA": 1.58, "RPBE": 1.65, "TASK": 2.33}]}, {"quantity": "the upward polarisation in the film's middle, as a share of the bulk's at the same strain, after relaxing from the upward state", "methods_and_checks": ["Each is a shorted, periodic stack at 0 K, relaxed in r²SCAN+rVV10 in VASP from one domain, with interfaces that the learned potential PET-MAD proposed. The other methods are single points on that structure. The electrodes are strained onto the film, by amounts and in cells that can differ between members. An alloy is one ordered arrangement. A stack with an electrode of pure Fe, Co or Ni has collinear spin, and any other has no spin, even if it's magnetic. The barriers' changes on switching also miss our mark. Eight are a mean of 0.7 eV (130%) from measured ones, which is worse than guessing no change. SrRuO₃'s screening length on BaTiO₃ is 2.1 and 3.4 times two measured ones. An electrode twice as thick moved two stacks' changes by 0.05 eV (14 and 10%). Faces of nearly the same energy can have very different barriers, and the search can miss a lower one. Between HfO₂, Hf₀.₅Zr₀.₅O₂ and ZrO₂ on one electrode, beyond the usual shift between those films, 30% of the barriers differed by over 0.25 eV (14% of their mean), and the worst by 2.5 eV, which can reverse the change on switching. So such a difference may come from the face that was found, and not from the film or electrode."], "members": [{"member": "1 O removed for each outermost cation", "note": "The film is reconstructed at the face that the polarisation points towards, which can move a barrier by several tenths of an eV.", "r²SCAN+rVV10": 0.75}, {"member": "1/2 O removed for each outermost cation", "note": "The film is reconstructed at the face that the polarisation points towards, which can move a barrier by several tenths of an eV. It has doubts on the k-mesh.", "r²SCAN+rVV10": 0.95}, {"member": "no change", "r²SCAN+rVV10": 1.05}, {"member": "1/2 O added for each outermost cation", "note": "The film is reconstructed at the face that the polarisation points towards, which can move a barrier by several tenths of an eV.", "r²SCAN+rVV10": 0.93}, {"member": "1 O added for each outermost cation", "note": "It has doubts on the k-mesh.", "r²SCAN+rVV10": 0.93}]}, {"quantity": "the downward polarisation in the film's middle, as a share of the bulk's at the same strain, after relaxing from the downward state", "methods_and_checks": ["Each is a shorted, periodic stack at 0 K, relaxed in r²SCAN+rVV10 in VASP from one domain, with interfaces that the learned potential PET-MAD proposed. The other methods are single points on that structure. The electrodes are strained onto the film, by amounts and in cells that can differ between members. An alloy is one ordered arrangement. A stack with an electrode of pure Fe, Co or Ni has collinear spin, and any other has no spin, even if it's magnetic. The barriers' changes on switching also miss our mark. Eight are a mean of 0.7 eV (130%) from measured ones, which is worse than guessing no change. SrRuO₃'s screening length on BaTiO₃ is 2.1 and 3.4 times two measured ones. An electrode twice as thick moved two stacks' changes by 0.05 eV (14 and 10%). Faces of nearly the same energy can have very different barriers, and the search can miss a lower one. Between HfO₂, Hf₀.₅Zr₀.₅O₂ and ZrO₂ on one electrode, beyond the usual shift between those films, 30% of the barriers differed by over 0.25 eV (14% of their mean), and the worst by 2.5 eV, which can reverse the change on switching. So such a difference may come from the face that was found, and not from the film or electrode."], "members": [{"member": "1 O removed for each outermost cation", "note": "The film is reconstructed at the face that the polarisation points towards, which can move a barrier by several tenths of an eV.", "r²SCAN+rVV10": 1.11}, {"member": "1/2 O removed for each outermost cation", "note": "The film is reconstructed at the face that the polarisation points towards, which can move a barrier by several tenths of an eV. It has doubts on the k-mesh.", "r²SCAN+rVV10": 1.09}, {"member": "1/2 O added for each outermost cation", "note": "The film is reconstructed at the face that the polarisation points towards, which can move a barrier by several tenths of an eV.", "r²SCAN+rVV10": 1.07}, {"member": "1 O added for each outermost cation", "note": "It has doubts on the k-mesh.", "r²SCAN+rVV10": 0.99}]}, {"quantity": "the top electrode's electron barrier with the polarisation pointing away from it, less that with it pointing towards it, in eV", "methods_and_checks": ["Each is a shorted, periodic stack at 0 K, relaxed in r²SCAN+rVV10 in VASP from one domain, with interfaces that the learned potential PET-MAD proposed. The other methods are single points on that structure. The electrodes are strained onto the film, by amounts and in cells that can differ between members. An alloy is one ordered arrangement. A stack with an electrode of pure Fe, Co or Ni has collinear spin, and any other has no spin, even if it's magnetic. A barrier is the distance from the Fermi level to the film's band edge, extrapolated to its outermost cations along the straight line of the electrostatic potential at its middle's atoms, whose slope is the field. In a polar (001) fluorite that line is fitted with a tail from each face, which falls to 31% a plane, so its field is the one that the middle would have without the faces' distortions. A cubic electrode on a perovskite starts from one registry in both polarities, and otherwise each polarity has its own lowest interfaces. A change in their bonding can outweigh the imperfect screening, and reverse the sign. The barriers' changes on switching also miss our mark. Eight are a mean of 0.7 eV (130%) from measured ones, which is worse than guessing no change. SrRuO₃'s screening length on BaTiO₃ is 2.1 and 3.4 times two measured ones. An electrode twice as thick moved two stacks' changes by 0.05 eV (14 and 10%). Faces of nearly the same energy can have very different barriers, and the search can miss a lower one. Between HfO₂, Hf₀.₅Zr₀.₅O₂ and ZrO₂ on one electrode, beyond the usual shift between those films, 30% of the barriers differed by over 0.25 eV (14% of their mean), and the worst by 2.5 eV, which can reverse the change on switching. So such a difference may come from the face that was found, and not from the film or electrode."], "members": [{"member": "1 O removed for each outermost cation", "note": "The film is reconstructed at the face that the polarisation points towards, which can move a barrier by several tenths of an eV.", "r²SCAN+rVV10": 0.8, "PBEsol": 0.66, "RPBE": 0.7, "TASK": 0.97}, {"member": "1/2 O removed for each outermost cation", "note": "The film is reconstructed at the face that the polarisation points towards, which can move a barrier by several tenths of an eV. It has doubts on the k-mesh.", "r²SCAN+rVV10": 0.04, "PBEsol": 0.03, "LDA": 0.03, "RPBE": 0.03, "TASK": 0.05}, {"member": "no change", "r²SCAN+rVV10": -0.34, "PBEsol": -0.32, "LDA": -0.32, "RPBE": -0.34, "TASK": -0.37}, {"member": "1/2 O added for each outermost cation", "note": "The film is reconstructed at the face that the polarisation points towards, which can move a barrier by several tenths of an eV.", "r²SCAN+rVV10": 0.26, "PBEsol": 0.21, "LDA": 0.22, "RPBE": 0.21, "TASK": 0.27}, {"member": "1 O added for each outermost cation", "note": "It has doubts on the k-mesh."}]}, {"quantity": "the top electrode's effective screening length, in Å", "methods_and_checks": ["Each is a shorted, periodic stack at 0 K, relaxed in r²SCAN+rVV10 in VASP from one domain, with interfaces that the learned potential PET-MAD proposed. The other methods are single points on that structure. The electrodes are strained onto the film, by amounts and in cells that can differ between members. An alloy is one ordered arrangement. A stack with an electrode of pure Fe, Co or Ni has collinear spin, and any other has no spin, even if it's magnetic. A barrier is the distance from the Fermi level to the film's band edge, extrapolated to its outermost cations along the straight line of the electrostatic potential at its middle's atoms, whose slope is the field. In a polar (001) fluorite that line is fitted with a tail from each face, which falls to 31% a plane, so its field is the one that the middle would have without the faces' distortions. The effective screening length is ε₀ times the barrier's change on switching, over the displacement field's. A cubic electrode on a perovskite starts from one registry in both polarities, and otherwise each polarity has its own lowest interfaces. A change in their bonding can outweigh the imperfect screening, and reverse the sign. The barriers' changes on switching also miss our mark. Eight are a mean of 0.7 eV (130%) from measured ones, which is worse than guessing no change. SrRuO₃'s screening length on BaTiO₃ is 2.1 and 3.4 times two measured ones. An electrode twice as thick moved two stacks' changes by 0.05 eV (14 and 10%). Faces of nearly the same energy can have very different barriers, and the search can miss a lower one. Between HfO₂, Hf₀.₅Zr₀.₅O₂ and ZrO₂ on one electrode, beyond the usual shift between those films, 30% of the barriers differed by over 0.25 eV (14% of their mean), and the worst by 2.5 eV, which can reverse the change on switching. So such a difference may come from the face that was found, and not from the film or electrode."], "members": [{"member": "1 O removed for each outermost cation", "note": "The film is reconstructed at the face that the polarisation points towards, which can move a barrier by several tenths of an eV.", "r²SCAN+rVV10": 0.07}, {"member": "1/2 O removed for each outermost cation", "note": "The film is reconstructed at the face that the polarisation points towards, which can move a barrier by several tenths of an eV. It has doubts on the k-mesh.", "r²SCAN+rVV10": 0.003}, {"member": "no change", "r²SCAN+rVV10": -0.026}, {"member": "1/2 O added for each outermost cation", "note": "The film is reconstructed at the face that the polarisation points towards, which can move a barrier by several tenths of an eV.", "r²SCAN+rVV10": 0.021}, {"member": "1 O added for each outermost cation", "note": "It has doubts on the k-mesh."}]}, {"quantity": "the built-in voltage, as the top's electron barrier less the bottom's at no displacement field, in V", "methods_and_checks": ["Each is a shorted, periodic stack at 0 K, relaxed in r²SCAN+rVV10 in VASP from one domain, with interfaces that the learned potential PET-MAD proposed. The other methods are single points on that structure. The electrodes are strained onto the film, by amounts and in cells that can differ between members. An alloy is one ordered arrangement. A stack with an electrode of pure Fe, Co or Ni has collinear spin, and any other has no spin, even if it's magnetic. A barrier is the distance from the Fermi level to the film's band edge, extrapolated to its outermost cations along the straight line of the electrostatic potential at its middle's atoms, whose slope is the field. In a polar (001) fluorite that line is fitted with a tail from each face, which falls to 31% a plane, so its field is the one that the middle would have without the faces' distortions. The four built-in voltages that we checked against measurements were a mean of 1.3 V (about 190%) off, and two had the wrong sign. Faces of nearly the same energy can have very different barriers, and the search can miss a lower one. Between HfO₂, Hf₀.₅Zr₀.₅O₂ and ZrO₂ on one electrode, beyond the usual shift between those films, 30% of the barriers differed by over 0.25 eV (14% of their mean), and the worst by 2.5 eV, which can reverse the change on switching. So such a difference may come from the face that was found, and not from the film or electrode."], "members": [{"member": "1 O removed for each outermost cation", "note": "The film is reconstructed at the face that the polarisation points towards, which can move a barrier by several tenths of an eV.", "r²SCAN+rVV10": -0.79, "PBEsol": -0.7, "LDA": -0.7, "RPBE": -0.72, "TASK": -0.92}, {"member": "1/2 O removed for each outermost cation", "note": "The film is reconstructed at the face that the polarisation points towards, which can move a barrier by several tenths of an eV. It has doubts on the k-mesh.", "r²SCAN+rVV10": -0.34, "PBEsol": -0.3, "LDA": -0.31, "RPBE": -0.31, "TASK": -0.37}, {"member": "1/2 O added for each outermost cation", "note": "The film is reconstructed at the face that the polarisation points towards, which can move a barrier by several tenths of an eV.", "r²SCAN+rVV10": -0.33, "PBEsol": -0.31, "LDA": -0.3, "RPBE": -0.31, "TASK": -0.34}, {"member": "1 O added for each outermost cation", "note": "It has doubts on the k-mesh."}]}, {"quantity": "the energy polarised upwards less downwards, in J/m²", "methods_and_checks": ["Each is a shorted, periodic stack at 0 K, relaxed in r²SCAN+rVV10 in VASP from one domain, with interfaces that the learned potential PET-MAD proposed. The other methods are single points on that structure. The electrodes are strained onto the film, by amounts and in cells that can differ between members. An alloy is one ordered arrangement. A stack with an electrode of pure Fe, Co or Ni has collinear spin, and any other has no spin, even if it's magnetic. These energies have no measured values to be checked against. Faces of nearly the same energy can have very different barriers, and the search can miss a lower one. Between HfO₂, Hf₀.₅Zr₀.₅O₂ and ZrO₂ on one electrode, beyond the usual shift between those films, 30% of the barriers differed by over 0.25 eV (14% of their mean), and the worst by 2.5 eV, which can reverse the change on switching. So such a difference may come from the face that was found, and not from the film or electrode."], "members": [{"member": "1 O removed for each outermost cation", "note": "The film is reconstructed at the face that the polarisation points towards, which can move a barrier by several tenths of an eV.", "r²SCAN+rVV10": 0.43, "PBEsol": 0.37, "LDA": 0.32, "RPBE": 0.47}, {"member": "1/2 O removed for each outermost cation", "note": "The film is reconstructed at the face that the polarisation points towards, which can move a barrier by several tenths of an eV. It has doubts on the k-mesh.", "r²SCAN+rVV10": 0.21, "PBEsol": 0.19, "LDA": 0.18, "RPBE": 0.22}, {"member": "1/2 O added for each outermost cation", "note": "The film is reconstructed at the face that the polarisation points towards, which can move a barrier by several tenths of an eV.", "r²SCAN+rVV10": -0.08, "PBEsol": -0.06, "LDA": -0.08, "RPBE": 0.0}, {"member": "1 O added for each outermost cation", "note": "It has doubts on the k-mesh.", "r²SCAN+rVV10": -0.06, "PBEsol": -0.05, "LDA": -0.1, "RPBE": 0.06}], "agreement": {"margin": 0.03, "all methods": {"on_each_member's_sign": {"agree": 2}, "on_each_pair's_order": {"agree": 5, "disagree": 0}}, "PBEsol against r²SCAN+rVV10": {"on_each_member's_sign": {"agree": 4, "disagree": 0}, "on_each_pair's_order": {"agree": 5, "disagree": 0}, "mean_difference": -0.0125, "mean_absolute_difference_as_percent_of_the_mean_size": 14.1, "mean_absolute_difference_in_changes_between_members_as_percent_of_their_mean_size": 15.0}, "LDA against r²SCAN+rVV10": {"on_each_member's_sign": {"agree": 4, "disagree": 0}, "on_each_pair's_order": {"agree": 5, "disagree": 0}, "mean_difference": -0.045, "mean_absolute_difference_as_percent_of_the_mean_size": 23.1, "mean_absolute_difference_in_changes_between_members_as_percent_of_their_mean_size": 18.9}, "RPBE against r²SCAN+rVV10": {"on_each_member's_sign": {"agree": 2}, "on_each_pair's_order": {"agree": 5, "disagree": 0}, "mean_difference": 0.0625, "mean_absolute_difference_as_percent_of_the_mean_size": 32.1, "mean_absolute_difference_in_changes_between_members_as_percent_of_their_mean_size": 20.6}}}, {"quantity": "the energy of the change, with the film polarised upwards, in eV for each atom or OH added, removed or replaced, against the gases' molecules", "methods_and_checks": ["Each is a shorted, periodic stack at 0 K, relaxed in r²SCAN+rVV10 in VASP from one domain, with interfaces that the learned potential PET-MAD proposed. The other methods are single points on that structure. The electrodes are strained onto the film, by amounts and in cells that can differ between members. An alloy is one ordered arrangement. A stack with an electrode of pure Fe, Co or Ni has collinear spin, and any other has no spin, even if it's magnetic. These energies have no measured values to be checked against. Faces of nearly the same energy can have very different barriers, and the search can miss a lower one. Between HfO₂, Hf₀.₅Zr₀.₅O₂ and ZrO₂ on one electrode, beyond the usual shift between those films, 30% of the barriers differed by over 0.25 eV (14% of their mean), and the worst by 2.5 eV, which can reverse the change on switching. So such a difference may come from the face that was found, and not from the film or electrode."], "members": [{"member": "1 O removed for each outermost cation", "note": "The film is reconstructed at the face that the polarisation points towards, which can move a barrier by several tenths of an eV.", "r²SCAN+rVV10": 4.82, "PBEsol": 4.5, "LDA": 4.94, "RPBE": 3.99}, {"member": "1/2 O removed for each outermost cation", "note": "The film is reconstructed at the face that the polarisation points towards, which can move a barrier by several tenths of an eV. It has doubts on the k-mesh.", "r²SCAN+rVV10": 4.72, "PBEsol": 4.43, "LDA": 4.89, "RPBE": 3.88}, {"member": "1/2 O added for each outermost cation", "note": "The film is reconstructed at the face that the polarisation points towards, which can move a barrier by several tenths of an eV.", "r²SCAN+rVV10": -4.32, "PBEsol": -4.04, "LDA": -4.52, "RPBE": -3.44}, {"member": "1 O added for each outermost cation", "note": "It has doubts on the k-mesh.", "r²SCAN+rVV10": -4.13, "PBEsol": -3.87, "LDA": -4.37, "RPBE": -3.22}], "agreement": {"margin": 0.05, "all methods": {"on_each_member's_sign": {"agree": 4, "disagree": 0}, "on_each_pair's_order": {"agree": 5, "disagree": 0}}, "PBEsol against r²SCAN+rVV10": {"on_each_member's_sign": {"agree": 4, "disagree": 0}, "on_each_pair's_order": {"agree": 6, "disagree": 0}, "mean_difference": -0.0175, "mean_absolute_difference_as_percent_of_the_mean_size": 6.4, "mean_absolute_difference_in_changes_between_members_as_percent_of_their_mean_size": 6.5}, "LDA against r²SCAN+rVV10": {"on_each_member's_sign": {"agree": 4, "disagree": 0}, "on_each_pair's_order": {"agree": 5, "disagree": 0}, "mean_difference": -0.0375, "mean_absolute_difference_as_percent_of_the_mean_size": 4.1, "mean_absolute_difference_in_changes_between_members_as_percent_of_their_mean_size": 4.3}, "RPBE against r²SCAN+rVV10": {"on_each_member's_sign": {"agree": 4, "disagree": 0}, "on_each_pair's_order": {"agree": 6, "disagree": 0}, "mean_difference": 0.03, "mean_absolute_difference_as_percent_of_the_mean_size": 19.2, "mean_absolute_difference_in_changes_between_members_as_percent_of_their_mean_size": 19.2}}}, {"quantity": "the energy of the change, with the film polarised downwards, in eV for each atom or OH added, removed or replaced, against the gases' molecules", "methods_and_checks": ["Each is a shorted, periodic stack at 0 K, relaxed in r²SCAN+rVV10 in VASP from one domain, with interfaces that the learned potential PET-MAD proposed. The other methods are single points on that structure. The electrodes are strained onto the film, by amounts and in cells that can differ between members. An alloy is one ordered arrangement. A stack with an electrode of pure Fe, Co or Ni has collinear spin, and any other has no spin, even if it's magnetic. These energies have no measured values to be checked against. Faces of nearly the same energy can have very different barriers, and the search can miss a lower one. Between HfO₂, Hf₀.₅Zr₀.₅O₂ and ZrO₂ on one electrode, beyond the usual shift between those films, 30% of the barriers differed by over 0.25 eV (14% of their mean), and the worst by 2.5 eV, which can reverse the change on switching. So such a difference may come from the face that was found, and not from the film or electrode."], "members": [{"member": "1 O removed for each outermost cation", "note": "The film is reconstructed at the face that the polarisation points towards, which can move a barrier by several tenths of an eV.", "r²SCAN+rVV10": 4.47, "PBEsol": 4.2, "LDA": 4.68, "RPBE": 3.61}, {"member": "1/2 O removed for each outermost cation", "note": "The film is reconstructed at the face that the polarisation points towards, which can move a barrier by several tenths of an eV. It has doubts on the k-mesh.", "r²SCAN+rVV10": 4.38, "PBEsol": 4.12, "LDA": 4.6, "RPBE": 3.51}, {"member": "1/2 O added for each outermost cation", "note": "The film is reconstructed at the face that the polarisation points towards, which can move a barrier by several tenths of an eV.", "r²SCAN+rVV10": -4.19, "PBEsol": -3.94, "LDA": -4.4, "RPBE": -3.43}, {"member": "1 O added for each outermost cation", "note": "It has doubts on the k-mesh.", "r²SCAN+rVV10": -4.08, "PBEsol": -3.82, "LDA": -4.29, "RPBE": -3.27}], "agreement": {"margin": 0.05, "all methods": {"on_each_member's_sign": {"agree": 4, "disagree": 0}, "on_each_pair's_order": {"agree": 6, "disagree": 0}}, "PBEsol against r²SCAN+rVV10": {"on_each_member's_sign": {"agree": 4, "disagree": 0}, "on_each_pair's_order": {"agree": 6, "disagree": 0}, "mean_difference": -0.005, "mean_absolute_difference_as_percent_of_the_mean_size": 6.1, "mean_absolute_difference_in_changes_between_members_as_percent_of_their_mean_size": 6.1}, "LDA against r²SCAN+rVV10": {"on_each_member's_sign": {"agree": 4, "disagree": 0}, "on_each_pair's_order": {"agree": 6, "disagree": 0}, "mean_difference": 0.0025, "mean_absolute_difference_as_percent_of_the_mean_size": 5.0, "mean_absolute_difference_in_changes_between_members_as_percent_of_their_mean_size": 5.0}, "RPBE against r²SCAN+rVV10": {"on_each_member's_sign": {"agree": 4, "disagree": 0}, "on_each_pair's_order": {"agree": 6, "disagree": 0}, "mean_difference": -0.04, "mean_absolute_difference_as_percent_of_the_mean_size": 19.3, "mean_absolute_difference_in_changes_between_members_as_percent_of_their_mean_size": 19.3}}}]}